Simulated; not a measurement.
{"formula": "Cs4HBr2F", "space_group": "P2/m", "property": "band gap", "method": {"name": "HSE06, without phonons or spin–orbit coupling, but for the values that name the coupling", "program": "dft"}, "notes": ["Coordinates of k are in the reciprocal axes of the conventional cell."], "values": {"band_gap_eV": 4.3, "gap_type": "indirect", "valence_top_at": "zone-boundary point k = (0.5, 0.5, 0)", "conduction_bottom_at": "zone-boundary point k = (0, 0, 0.5)", "least_direct_gap_eV": 4.36, "least_direct_gap_at": "zone-boundary point k = (0, 0, 0.5)", "band_gap_with_spin_orbit_eV": 4.3}, "structure": {"cell": {"a": 8.052, "b": 4.647, "c": 8.26, "beta": 108.9}, "sites": [["Cs", "2m", 0.2728, 0, 0.797], ["Cs", "2n", 0.2437, 0.5, 0.2041], ["H", "1a", 0, 0, 0], ["Br", "1f", 0, 0.5, 0.5], ["Br", "1g", 0.5, 0, 0.5], ["F", "1e", 0.5, 0.5, 0]], "relaxed_in": "r²SCAN+rVV10", "starting_structure": "a calculated one from the Alexandria database"}, "ground_state": {"method": "r²SCAN+rVV10", "program": "dft", "energy_above_hull_meV_per_atom": 52, "band_gap_eV": 3.55, "magnetic_order": "none"}, "notes_on_the_results": {"notes": ["Spin–orbit coupling doesn't change the gap in r²SCAN on this structure, and so is taken not to change HSE06's."], "on_the_method": {"known_error": "In our tests on ten ionic halides to which it gave 4 to 6 eV, HSE06 was 1.1 to 2.6 eV narrower than the measured band gap."}}, "run_times": {"this_property": ["HSE06 single point with band energies (8 atoms, 16 k-points, bands at 1 k-point): 12 s on 16 vCPUs (Intel Xeon).", "r²SCAN single point, 2 runs (8 atoms): 9 s (32 k-points) and 20 s (140 k-points) on 4 vCPUs (Intel Xeon).", "r²SCAN single point with band energies (8 atoms, 32 k-points, bands at 97 k-points): 6 s on 16 vCPUs (Intel Xeon).", "r²SCAN single point with band energies (8 atoms, 32 k-points, bands at 21 k-points): 16 s on 4 vCPUs (Intel Xeon).", "r²SCAN+SOC single point with band energies (8 atoms, 32 k-points, with a search for the band edges over many further k-points): 11 s on 16 vCPUs (Intel Xeon).", "Together these used 11 vCPU-minutes.", "Of these, the runs added for a study of the band edges with spin–orbit coupling (methods run: r²SCAN, r²SCAN+SOC) used 7.5 vCPU-minutes.", "A calculation may also rest on runs that weren't added for it."]}}